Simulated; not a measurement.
{"formula": "RbCd2GaO4", "space_group": "I-42m", "property": "effective masses", "method": {"name": "r²SCAN without spin–orbit coupling or phonons, as the bare bands' conductivity masses, averaged over each edge's carriers at 300 K", "program": "The DFT code and BoltzTraP2 26.3.1"}, "notes": ["A carrier's mass is the harmonic mean over directions.", "The distance to the next band is the least at one k-point, among the states within 0.1 eV of the edge.", "Coordinates of k are in the reciprocal axes of the conventional cell.", "The remaining notes are on the crystal's structure and ground state.", "The gap of an oxide of Zn, Cd, In or tetravalent Sn in r²SCAN is often half the real one."], "caution": "Some of these results are doubtful; see the notes after them.", "structure": {"cell": {"a": 5.666, "c": 7.682}, "sites": [["Rb", "2a", 0, 0, 0], ["Cd", "4d", 0, 0.5, 0.25], ["Ga", "2b", 0, 0, 0.5], ["O", "8i", 0.188, 0.188, 0.3594]], "relaxed_in": "r²SCAN", "starting_structure": "a calculated one from the Alexandria database"}, "values": {"electron_mass_mₑ": 0.22, "electron_masses_by_direction_mₑ": {"in the ab plane": 0.22, "along c": 0.23}, "electron_density_of_states_mass_mₑ": 0.22, "effective_density_of_conduction_states_at_300_K_per_cm3": 2.5e+18, "conduction_bottom_at": "Γ", "distance_to_the_next_conduction_band_eV": 4.62, "hole_mass_mₑ": 1.9, "hole_masses_by_direction_mₑ": {"in the ab plane": 1.8, "along c": 2.1}, "hole_density_of_states_mass_mₑ": 4.8, "effective_density_of_valence_states_at_300_K_per_cm3": 2.6e+20, "valence_top_at": "zone-boundary point k = (0.5, 0, 0.5)", "distance_to_the_next_valence_band_eV": 0.1}, "ground_state": {"method": "r²SCAN", "program": "dft", "energy_above_hull_meV_per_atom": 82, "magnetic_order": "none"}, "notes_on_the_results": {"notes": ["The gap of these bands, 1.37 eV, is well under HSE06's with spin–orbit coupling, 2.32, so a light band's mass is probably too light."], "on_the_method": {"known_error": "These bands' gap is far from HSE06's, which our tests don't cover, and a light band's mass can then be off by a factor of two or more."}}, "run_times": {"this_property": ["r²SCAN single point with band energies, 3 runs (8 atoms, 75 k-points): from 12 s (bands at 50 k-points) to 27 s (bands at 200 k-points) on 4 vCPUs (Intel Xeon), summing to 51 s.", "r²SCAN single point with band energies, 3 runs (8 atoms, 75 k-points): from 14 s to 19 s (both of those: bands at 320 k-points) on 16 vCPUs (Intel Xeon), summing to 48 s.", "BoltzTraP2, band interpolation and Boltzmann transport (8 atoms, 4 bands, 539 irreducible k-points): 27 s on 4 vCPUs (Intel Xeon).", "Together these used 18 vCPU-minutes."]}}